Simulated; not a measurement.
{"series": "Core levels after adsorption of the methylchlorosilanes on bare monoclinic HfO₂(-111)", "what_changes": "the number of Cl", "about": "These values are gathered from the members' own records, and the series may have further members that aren't given here. A pair of members is compared in the methods that have both. The methods disagree on it if two put it in opposite orders, each by more than any stated margin, and it's otherwise too close to tell if one is within that margin. Signs are counted likewise. A percentage is null where the mean size is within the margin. Agreement between methods doesn't show that they're right.", "quantities": [{"quantity": "Si 2p3/2 binding energy from the clean face's vacuum level, in eV", "methods_and_checks": ["Plane-wave PAW DFT in VASP 6.6.1, as the difference of total energies with and without a core hole, corrected on a surface for the hole's periodic images. Each functional takes the same structure, which r²SCAN+rVV10 in our DFT code relaxed, mostly from a learned potential's proposal. Each element's binding energies are tied to one measured line, so the functionals' agreement on their size shows little, and it's their changes between members that test them. The runs have a frozen core, and on our test molecules r²SCAN's 2p shifts of Al, Si, P and S were on average 6 to 7% larger than all-electron PySCF's, by up to 0.6 eV, and some metals' were off by as large a share or more. A small shift whose initial- and final-state parts nearly cancel can be off by a larger one. A member with unlike atoms of an element gives the sort that its note names. Unless the quantity names an element, that atom can be of another element from one member to the next, as the one that binds comes first. Outside metals each face has its own zero, its vacuum level, so a change of binding energy between faces includes that of their potentials, and spectra wouldn't show it as it stands. Members can differ in their site and coverage, and their own records have the known errors."], "members": [{"member": "SiMe3Cl", "note": "2p3/2 of Si in SiMe3Cl, bonded to 3 C and Cl; its sort is unchecked against measurements", "r²SCAN": 106.85, "HSE06": 106.91, "PBEsol": 106.77}, {"member": "SiCl4", "note": "2p3/2 of Si in SiCl4, bonded to 4 Cl, and to O of the surface; its sort is unchecked against measurements", "r²SCAN": 108.35, "HSE06": 108.46, "PBEsol": 108.1}], "agreement": {"margin": 0.1, "all methods": {"on_each_member's_sign": {"agree": 2, "disagree": 0}, "on_each_pair's_order": {"agree": 1, "disagree": 0}}, "HSE06 against r²SCAN": {"on_each_member's_sign": {"agree": 2, "disagree": 0}, "on_each_pair's_order": {"agree": 1, "disagree": 0}, "mean_difference": 0.085, "mean_absolute_difference_as_percent_of_the_mean_size": 0.1, "mean_absolute_difference_in_changes_between_members_as_percent_of_their_mean_size": 3.3}, "PBEsol against r²SCAN": {"on_each_member's_sign": {"agree": 2, "disagree": 0}, "on_each_pair's_order": {"agree": 1, "disagree": 0}, "mean_difference": -0.165, "mean_absolute_difference_as_percent_of_the_mean_size": 0.2, "mean_absolute_difference_in_changes_between_members_as_percent_of_their_mean_size": 11.3}}}, {"quantity": "shift of the named atom's line from the free molecule's, in eV", "methods_and_checks": ["Plane-wave PAW DFT in VASP 6.6.1, as the difference of total energies with and without a core hole, corrected on a surface for the hole's periodic images. Each functional takes the same structure, which r²SCAN+rVV10 in our DFT code relaxed, mostly from a learned potential's proposal. Each element's binding energies are tied to one measured line, so the functionals' agreement on their size shows little, and it's their changes between members that test them. The runs have a frozen core, and on our test molecules r²SCAN's 2p shifts of Al, Si, P and S were on average 6 to 7% larger than all-electron PySCF's, by up to 0.6 eV, and some metals' were off by as large a share or more. A small shift whose initial- and final-state parts nearly cancel can be off by a larger one. A member with unlike atoms of an element gives the sort that its note names. Unless the quantity names an element, that atom can be of another element from one member to the next, as the one that binds comes first. Outside metals each face has its own zero, its vacuum level, so a change of binding energy between faces includes that of their potentials, and spectra wouldn't show it as it stands. Members can differ in their site and coverage, and their own records have the known errors."], "members": [{"member": "SiMe3Cl", "note": "2p3/2 of Si in SiMe3Cl, bonded to 3 C and Cl; counted from free SiMe3Cl's Si bonded to 3 C and Cl; its sort is unchecked against measurements", "r²SCAN": -0.06, "HSE06": -0.04, "PBEsol": -0.13}, {"member": "SiCl4", "note": "2p3/2 of Si in SiCl4, bonded to 4 Cl, and to O of the surface; counted from free SiCl4's Si bonded to 4 Cl; its sort is unchecked against measurements", "r²SCAN": -1.85, "HSE06": -1.81, "PBEsol": -1.88}], "agreement": {"margin": 0.1, "all methods": {"on_each_member's_sign": {"agree": 1, "disagree": 0, "too_close_to_tell": 1}, "on_each_pair's_order": {"agree": 1, "disagree": 0}}, "HSE06 against r²SCAN": {"on_each_member's_sign": {"agree": 1, "disagree": 0, "too_close_to_tell": 1}, "on_each_pair's_order": {"agree": 1, "disagree": 0}, "mean_difference": 0.03, "mean_absolute_difference_as_percent_of_the_mean_size": 3.1, "mean_absolute_difference_in_changes_between_members_as_percent_of_their_mean_size": 1.1}, "PBEsol against r²SCAN": {"on_each_member's_sign": {"agree": 1, "disagree": 0, "too_close_to_tell": 1}, "on_each_pair's_order": {"agree": 1, "disagree": 0}, "mean_difference": -0.05, "mean_absolute_difference_as_percent_of_the_mean_size": 5.2, "mean_absolute_difference_in_changes_between_members_as_percent_of_their_mean_size": 2.2}}}, {"quantity": "Cl 2p3/2 binding energy from the clean face's vacuum level, in eV", "methods_and_checks": ["Plane-wave PAW DFT in VASP 6.6.1, as the difference of total energies with and without a core hole, corrected on a surface for the hole's periodic images. Each functional takes the same structure, which r²SCAN+rVV10 in our DFT code relaxed, mostly from a learned potential's proposal. Each element's binding energies are tied to one measured line, so the functionals' agreement on their size shows little, and it's their changes between members that test them. The runs have a frozen core, and on our test molecules r²SCAN's 2p shifts of Al, Si, P and S were on average 6 to 7% larger than all-electron PySCF's, by up to 0.6 eV, and some metals' were off by as large a share or more. A small shift whose initial- and final-state parts nearly cancel can be off by a larger one. A member with unlike atoms of an element gives the sort that its note names. Unless the quantity names an element, that atom can be of another element from one member to the next, as the one that binds comes first. Outside metals each face has its own zero, its vacuum level, so a change of binding energy between faces includes that of their potentials, and spectra wouldn't show it as it stands. Members can differ in their site and coverage, and their own records have the known errors."], "members": [{"member": "SiMe3Cl", "note": "2p3/2 of Cl in SiMe3Cl, bonded to Si, and to Hf of the surface; its sort is unchecked against measurements", "r²SCAN": 205.44, "HSE06": 205.42, "PBEsol": 205.36}, {"member": "SiCl4", "note": "2p3/2 of Cl in SiCl4, bonded to Si, and to Hf of the surface; its sort is unchecked against measurements", "r²SCAN": 204.44, "HSE06": 204.43, "PBEsol": 204.43}], "agreement": {"margin": 0.1, "all methods": {"on_each_member's_sign": {"agree": 2, "disagree": 0}, "on_each_pair's_order": {"agree": 1, "disagree": 0}}, "HSE06 against r²SCAN": {"on_each_member's_sign": {"agree": 2, "disagree": 0}, "on_each_pair's_order": {"agree": 1, "disagree": 0}, "mean_difference": -0.015, "mean_absolute_difference_as_percent_of_the_mean_size": 0.0, "mean_absolute_difference_in_changes_between_members_as_percent_of_their_mean_size": 1.0}, "PBEsol against r²SCAN": {"on_each_member's_sign": {"agree": 2, "disagree": 0}, "on_each_pair's_order": {"agree": 1, "disagree": 0}, "mean_difference": -0.045, "mean_absolute_difference_as_percent_of_the_mean_size": 0.0, "mean_absolute_difference_in_changes_between_members_as_percent_of_their_mean_size": 7.0}}}, {"quantity": "shift from the substrate's own line, of a surface atom that the species has changed, in eV", "methods_and_checks": ["Plane-wave PAW DFT in VASP 6.6.1, as the difference of total energies with and without a core hole, corrected on a surface for the hole's periodic images. Each functional takes the same structure, which r²SCAN+rVV10 in our DFT code relaxed, mostly from a learned potential's proposal. Each element's binding energies are tied to one measured line, so the functionals' agreement on their size shows little, and it's their changes between members that test them. The runs have a frozen core, and on our test molecules r²SCAN's 2p shifts of Al, Si, P and S were on average 6 to 7% larger than all-electron PySCF's, by up to 0.6 eV, and some metals' were off by as large a share or more. A small shift whose initial- and final-state parts nearly cancel can be off by a larger one. A member with unlike atoms of an element gives the sort that its note names. Unless the quantity names an element, that atom can be of another element from one member to the next, as the one that binds comes first. Outside metals each face has its own zero, its vacuum level, so a change of binding energy between faces includes that of their potentials, and spectra wouldn't show it as it stands. Members can differ in their site and coverage, and their own records have the known errors."], "members": [{"member": "SiMe3Cl", "note": "4f7/2 of surface Hf bonded to 6 O, and to Cl of the species; its sort is unchecked against measurements", "r²SCAN": 0.17, "HSE06": 0.2, "PBEsol": 0.16}, {"member": "SiCl4", "note": "4f7/2 of surface Hf bonded to 6 O, and to Cl of the species; its sort is unchecked against measurements", "r²SCAN": 0.15, "HSE06": 0.17, "PBEsol": 0.12}], "agreement": {"margin": 0.1, "all methods": {"on_each_member's_sign": {"agree": 2, "disagree": 0}, "on_each_pair's_order": {"agree": 0, "disagree": 0, "too_close_to_tell": 1}}, "HSE06 against r²SCAN": {"on_each_member's_sign": {"agree": 2, "disagree": 0}, "on_each_pair's_order": {"agree": 0, "disagree": 0, "too_close_to_tell": 1}, "mean_difference": 0.025, "mean_absolute_difference_as_percent_of_the_mean_size": 15.6, "mean_absolute_difference_in_changes_between_members_as_percent_of_their_mean_size": null}, "PBEsol against r²SCAN": {"on_each_member's_sign": {"agree": 2, "disagree": 0}, "on_each_pair's_order": {"agree": 0, "disagree": 0, "too_close_to_tell": 1}, "mean_difference": -0.02, "mean_absolute_difference_as_percent_of_the_mean_size": 12.5, "mean_absolute_difference_in_changes_between_members_as_percent_of_their_mean_size": null}}}]}